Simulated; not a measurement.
{"material": "amorphous Si₈₄Mg₁₀P₆ oxide", "nominal_atomic_percent": {"Mg": 3.41, "O": 65.87, "P": 2.05, "Si": 28.67}, "how_its_cells_were_made": "The learned potential PET-MAD-S 1.6 cooled 6 melts of about 100 atoms (starting temperature 4100 to 4500 K) at 90 to 99 K/ps, with its pressure corrected to DFT's, to 45% of their starting temperature, and then to 300 K in a few ps. VASP, in r²SCAN+rVV10 without spin, then relaxed each glass's atoms and volume at 0 K. Springs kept the hot anions from pairing. So fast a quench leaves more disorder than a real glass has, and the composition may really crystallise or unmix.", "cell": "Number 5 of 6. One cell's values scatter about the glass's.", "atoms_in_the_cell": {"Mg": 3, "O": 66, "P": 2, "Si": 29}, "structure": {"method": "A learned potential's quench, last relaxed in r²SCAN+rVV10 by our DFT code.", "cubic_cell_side_angstrom": 11.286, "positions_angstrom": {"Mg": [[7.48, 3.47, 10.08], [9.74, 6.78, 9.58], [2.2, 0.57, 8.79]], "O": [[0.78, 8.27, 2.67], [1.31, 2.73, 4.77], [2.44, 10.24, 3.16], [9.51, 2.66, 0.82], [10.69, 5.5, 5.16], [3.52, 1.24, 4.74], [11.04, 0.63, 5.18], [8.13, 7.44, 8.27], [2.04, 4.0, 9.0], [5.57, 1.01, 0.33], [7.9, 2.82, 2.85], [3.34, 8.01, 2.03], [0.86, 0.98, 2.78], [3.66, 10.27, 10.86], [10.76, 6.97, 0.74], [9.96, 1.11, 7.56], [3.89, 10.21, 5.86], [10.72, 3.53, 7.04], [2.24, 1.87, 10.27], [3.2, 0.97, 1.6], [7.55, 9.82, 3.05], [7.52, 5.44, 6.82], [5.36, 8.77, 4.27], [9.84, 5.88, 7.59], [4.44, 8.62, 9.02], [1.35, 10.52, 0.83], [3.16, 6.35, 8.65], [1.28, 10.2, 9.55], [10.5, 2.77, 9.64], [5.91, 3.65, 7.38], [8.38, 3.26, 8.12], [7.59, 1.56, 10.13], [5.25, 2.11, 2.63], [1.3, 1.2, 7.29], [6.07, 4.59, 10.56], [0.71, 6.0, 9.89], [3.45, 3.69, 3.75], [4.31, 6.47, 0.05], [3.88, 11.14, 8.44], [5.19, 10.7, 2.36], [8.37, 5.21, 3.93], [9.12, 4.8, 10.44], [5.97, 11.26, 4.74], [8.8, 7.19, 5.72], [4.25, 7.7, 6.59], [9.72, 9.27, 1.66], [1.99, 8.47, 7.78], [3.54, 3.93, 10.98], [2.17, 8.17, 11.0], [10.84, 8.23, 8.99], [5.99, 4.14, 4.05], [3.44, 3.3, 6.37], [6.13, 10.52, 9.81], [9.82, 7.2, 3.25], [7.74, 10.69, 0.51], [0.11, 4.32, 0.45], [4.13, 2.69, 8.87], [7.89, 3.18, 5.53], [1.08, 5.62, 7.25], [5.14, 1.3, 6.74], [0.04, 10.15, 7.19], [9.18, 0.51, 2.37], [1.96, 6.01, 1.04], [2.76, 8.13, 4.56], [4.92, 4.61, 1.73], [10.34, 2.59, 3.45]], "P": [[2.98, 3.08, 9.84], [8.5, 6.59, 7.13]], "Si": [[10.12, 3.65, 10.98], [10.98, 5.06, 6.69], [9.93, 2.6, 8.13], [9.26, 2.12, 2.33], [3.47, 7.84, 8.01], [4.8, 0.85, 1.72], [11.29, 0.45, 6.8], [4.59, 10.19, 9.47], [4.88, 3.63, 2.99], [4.09, 8.69, 5.31], [8.53, 10.39, 1.87], [7.42, 3.8, 6.93], [1.77, 5.57, 8.71], [3.03, 7.19, 0.69], [4.61, 2.7, 7.31], [4.83, 4.92, 0.14], [6.83, 0.35, 10.78], [6.05, 10.1, 3.6], [1.97, 0.07, 2.09], [10.6, 7.98, 2.06], [9.44, 6.27, 4.46], [2.91, 2.73, 4.93], [2.29, 8.64, 3.11], [4.61, 0.33, 5.56], [0.58, 5.84, 0.25], [7.56, 3.82, 4.06], [0.62, 9.18, 8.36], [2.12, 9.79, 10.9], [0.25, 1.7, 4.09]]}}, "density": {"method": "The volume that VASP's r²SCAN+rVV10 gave after the learned potential's quench.", "known_error": "It was 4% from the measured density (root mean square) in 45 oxide glasses and dense films.", "g_per_cm3": 2.32}, "thermal_conductivity": {"method": "Calculated by the harmonic theory of Allen and Feldman, in r²SCAN+rVV10 without spin, by our plane-wave PAW DFT code. That relaxed the cell's atoms again at its volume, to 0.003 eV/Å, and found its force constants by perturbation theory, at 500 eV and Γ. They were interpolated to 4×4×4 wavevectors, with the long-ranged forces of the Born charges. A mode's diffusivity sums its couplings to the others by the heat flux, and we gave that sum's delta function a Gaussian's standard deviation of 1.5 meV, which is four spacings of the lower half of the modes. The modes have Bose–Einstein statistics, and the structure is frozen at every temperature. Anharmonicity, the long free paths of sound waves, any electrons' heat and a film's interfaces are left out.", "known_error": "It usually reads low, and it failed its check on films. For about 55 bulk oxide glasses at room temperature, it gave a median 0.8 of the measured value, and 0.65 to 1.1 for eight in ten. About a quarter of those were measured as diffusivities, which we multiplied by our own heat capacities. For 19 oxide and nitride films the median was 0.8 too, but that range was 0.5 to 1.6, and it predicted the changes between one laboratory's films no better than assuming none. In–Zn and In–Ga–Zn oxides read 0.45 to 0.75, and no oxide of Hf or Zr could be checked. Other temperatures are nearly unchecked, and the cold values can be much lower still, as Si₃N₄'s was at 100 K.", "at_300_k_w_per_m_k": 0.832, "along_x_y_and_z_at_300_k_w_per_m_k": [0.759, 0.784, 0.952], "by_temperature_w_per_m_k": {"100 K": 0.412, "150 K": 0.575, "200 K": 0.688, "250 K": 0.77, "300 K": 0.832, "400 K": 0.917, "500 K": 0.97, "600 K": 1.01}}, "dielectric_response": {"method": "Perturbation theory in r²SCAN+rVV10 by our DFT code, on a shifted 2×2×2 mesh, with the ions' part from the harmonic modes at Γ. One soft mode can dominate that part in a cell.", "known_error": "These weren't themselves checked against measurements. In 356 oxide cells both constants were a median 2% above those of a method in VASP, whose static constant erred by about 25% against measured oxides. That one was 1.6 to 1.8 times too high for five of nine films with much La or Zr, and only 0.4 to 0.6 of the four highest measured constants, those of Nb₂O₅, SrTa₂O₆, LaLuO₃ and a bismuth borate.", "electronic_dielectric_constant": 2.2, "static_dielectric_constant": 4.18, "mean_born_charges_e": {"Mg": 1.96, "O": -1.58, "P": 3.34, "Si": 3.17}}, "run_times": ["r²SCAN+rVV10 relaxation, perturbation theory with a field and Allen–Feldman sums in our DFT code (100 atoms): 430 s on 16 vCPUs (AMD EPYC)."]}